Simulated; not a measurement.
{"series": "Knocking atoms off bare monoclinic HfO₂(-111), then modified (O replaced by 2 Cl: 2 in the cell, or 1.5 per nm²), along the normal", "what_changes": "the kicked atoms", "about": "These values are gathered from the members' own records, and the series may have further members that aren't given here. A pair of members is compared in the methods that have both. The methods disagree on it if two put it in opposite orders, each by more than any stated margin, and it's otherwise too close to tell if one is within that margin. Signs are counted likewise. A percentage is null where the mean size is within the margin. Agreement between methods doesn't show that they're right.", "quantities": [{"quantity": "the least kick that takes it off, in eV", "methods_and_checks": ["Molecular dynamics in r²SCAN in VASP, on few k-points, with each threshold found to within 3%. Where surfaces are compared, each has one site, chosen for its few bonds to the host, and beside a foreign atom if any is. It needn't be the easiest site. A group's atoms all get the same velocity, and the threshold for a recoil of just one of them could be quite different. A sample was searched again in other functionals. Three thresholds in r²SCAN were checked against electron-beam damage. A threshold's largest part is the energy to free an atom, which was checked by 24 elements' cohesive energies, without zero-point or spin–orbit terms. In r²SCAN those are a mean of 0.36 eV (6%) off, and the differences between elements 0.51 eV (25%), of which 94% have the right sign. The three thresholds meet the marks that were set beforehand, and those differences miss theirs, of 20%. Neither check has a surface of this sort, so it's unchecked."], "members": [{"member": "HfCl from atom 80, with 8 bonds to Cl, Hf and O", "note": "HfCl₂O₂ leaves. Its own record lists doubts.", "r²SCAN": 23.4}, {"member": "HfCl₂ from atom 80, with 9 bonds to Hf and O", "note": "HfCl₂O₂ leaves.", "r²SCAN": 24.6}]}, {"quantity": "the frozen removal energy, in eV", "methods_and_checks": ["In VASP, on few k-points. The energy to take the kicked atoms far away with every atom frozen, theirs and the slab's, as single points on the r²SCAN structure. The slab and the free atoms are each neutral, and each the lowest that a few starting spins led to. The other methods start from r²SCAN's electronic states, and only rVV10 has long-range dispersion. Nothing relaxes, so it's more than a desorption energy. It can't be measured."], "members": [{"member": "HfCl from atom 80, with 8 bonds to Cl, Hf and O", "note": "Its own record lists doubts.", "r²SCAN": 21.6, "r²SCAN+rVV10": 22.11, "PBEsol": 21.46, "RPBE": 18.7, "HSE06": 21.57}, {"member": "HfCl₂ from atom 80, with 9 bonds to Hf and O", "r²SCAN": 22.36, "r²SCAN+rVV10": 23.01, "PBEsol": 21.77, "RPBE": 18.8, "HSE06": 22.61}], "agreement": {"margin": 0.1, "all methods": {"on_each_member's_sign": {"agree": 2, "disagree": 0}, "on_each_pair's_order": {"agree": 0, "disagree": 0, "too_close_to_tell": 1}}, "r²SCAN+rVV10 against r²SCAN": {"on_each_member's_sign": {"agree": 2, "disagree": 0}, "on_each_pair's_order": {"agree": 1, "disagree": 0}, "mean_difference": 0.58, "mean_absolute_difference_as_percent_of_the_mean_size": 2.6, "mean_absolute_difference_in_changes_between_members_as_percent_of_their_mean_size": 18.4}, "PBEsol against r²SCAN": {"on_each_member's_sign": {"agree": 2, "disagree": 0}, "on_each_pair's_order": {"agree": 1, "disagree": 0}, "mean_difference": -0.365, "mean_absolute_difference_as_percent_of_the_mean_size": 1.7, "mean_absolute_difference_in_changes_between_members_as_percent_of_their_mean_size": 59.2}, "RPBE against r²SCAN": {"on_each_member's_sign": {"agree": 2, "disagree": 0}, "on_each_pair's_order": {"agree": 0, "disagree": 0, "too_close_to_tell": 1}, "mean_difference": -3.23, "mean_absolute_difference_as_percent_of_the_mean_size": 14.7, "mean_absolute_difference_in_changes_between_members_as_percent_of_their_mean_size": 86.8}, "HSE06 against r²SCAN": {"on_each_member's_sign": {"agree": 2, "disagree": 0}, "on_each_pair's_order": {"agree": 1, "disagree": 0}, "mean_difference": 0.11, "mean_absolute_difference_as_percent_of_the_mean_size": 0.6, "mean_absolute_difference_in_changes_between_members_as_percent_of_their_mean_size": 36.8}}}]}